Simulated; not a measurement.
{"formula": "NaCaHgBi", "space_group": "F-43m", "property": "effective masses", "method": {"name": "r²SCAN+rVV10 without spin–orbit coupling or phonons, as the bare bands' conductivity masses, averaged over each edge's carriers at 300 K", "program": "The DFT code and BoltzTraP2 26.3.1", "known_error": "In our tests on two lead chalcogenides, of whose gaps spin–orbit coupling takes much, masses without it were about four times the measured ones or more."}, "notes": ["The distance to the next band is the least at one k-point, among the states within 0.1 eV of the edge.", "The remaining notes are on the crystal's structure and ground state.", "The ground state's two gaps alone don't show whether spin–orbit coupling has inverted the bands.", "Without spin–orbit coupling, the gap in r²SCAN+rVV10 of a compound of Pb, Bi or Po can be far wider than the real one, as it is in PbTe and Bi₂Te₃.", "With spin–orbit coupling a gap in r²SCAN+rVV10 is usually too narrow, unless the bands are inverted, so it needn't be nearer the real one than the gap without."], "caution": "Some of these results are doubtful; see the notes after them.", "structure": {"cell": {"a": 7.599}, "sites": [["Na", "4a", 0, 0, 0], ["Ca", "4b", 0.5, 0.5, 0.5], ["Hg", "4c", 0.25, 0.25, 0.25], ["Bi", "4d", 0.75, 0.75, 0.75]], "relaxed_in": "r²SCAN+rVV10", "starting_structure": "a calculated one from the Alexandria database"}, "values": {"electron_mass_mₑ": 0.17, "electron_density_of_states_mass_mₑ": 0.43, "effective_density_of_conduction_states_at_300_K_per_cm3": 7.2e+18, "conduction_bottom_at": "L", "distance_to_the_next_conduction_band_eV": 0.68, "hole_mass_mₑ": 0.19, "hole_density_of_states_mass_mₑ": 0.58, "effective_density_of_valence_states_at_300_K_per_cm3": 1.1e+19, "valence_top_at": "L", "distance_to_the_next_valence_band_eV": 0.93}, "ground_state": {"method": "r²SCAN+rVV10", "program": "dft", "energy_above_hull_meV_per_atom": 0, "magnetic_order": "none"}, "notes_on_the_results": {"notes": ["Spin–orbit coupling, which is left out, takes much of HSE06's gap, so the real masses may be far from these, and even several times lighter.", "With spin–orbit coupling HSE06 leaves little or no gap, so the real crystal may be a semimetal without these band edges."]}, "run_times": {"this_property": ["r²SCAN+rVV10 single point with band energies, 6 runs (4 atoms, 6×6×6 k-mesh): from 9 s (bands at 29 k-points) to 24 s (bands at 320 k-points) on 4 vCPUs (Intel Xeon), summing to 1.8 min.", "BoltzTraP2, band interpolation and Boltzmann transport (4 atoms, 2 bands, 544 irreducible k-points): 18 s on 4 vCPUs (AMD EPYC).", "Together these used 8.5 vCPU-minutes."]}}